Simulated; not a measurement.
{"formula": "Ta9VO25", "space_group": "I-4", "property": "surface energy and band edges", "of": {"face": "(1 2 0)", "termination": "O, with O at 0.28 Å, O at 0.41 Å and O at 0.50 Å beneath it as cut"}, "method": {"name": "r²SCAN on a slab, with HSE06 for the band edges that are marked so", "program": "dft", "known_error": "In our tests on ten faces, ionisation energies were on average 0.4 eV off in HSE06 and 0.8 in r²SCAN, and up to 1.1 and 1.7 too low (MgO), and seven faces' affinities 0.3 and 0.4 eV off on average, and up to 0.9 and 1.2; the surface energy is untested."}, "notes": ["The band edges given are the crystal's own.", "The surface stress is rough: in our test on one face of a metal, it went from 0.8 to 1.9 N/m with the mesh and the thickness.", "The cut isn't flat, but goes round some atoms.", "The cut breaks 8.9 Ta–O (1.92 to 2.27 Å) bonds per nm², for the two new faces together.", "The slab is bare and stoichiometric. A learned potential (PET-OMat) chose its cut and starting positions, from which r²SCAN relaxed it, with its middle held. A reconstruction may have been missed.", "The values leave out spin–orbit coupling.", "The remaining notes are on the crystal's structure and ground state.", "In our tests on thirteen oxides of pentavalent V, the gap in r²SCAN was from 13% narrower than the measured one to 30% wider, and more often wider."], "caution": "Some of these results are doubtful; see the notes after them.", "values": {"surface_energy_J_per_m2": 1.46, "ionisation_energy_eV": 8.09, "electron_affinity_eV": 5.05, "ionisation_energy_hse06_eV": 8.88, "electron_affinity_hse06_eV": 4.8, "work_function_eV": 6.35, "gap_at_face_eV": 0.0, "tensile_surface_stress_averaged_over_directions_N_per_m": 1.0, "outer_atoms_move_out_from_slab_middle_A": {"O": 0.13}}, "structure": {"cell": {"a": 15.734, "c": 3.828}, "sites": [["Ta", "2a", 0, 0, 0], ["Ta", "8g", 0.1033, 0.2201, 0.9984], ["Ta", "8g", 0.1184, 0.6764, 0.997], ["V", "2c", 0, 0.5, 0.25], ["O", "2b", 0, 0, 0.5], ["O", "8g", 0.0114, 0.7211, 0.9954], ["O", "8g", 0.052, 0.1157, 0], ["O", "8g", 0.0563, 0.4275, 0.4885], ["O", "8g", 0.1128, 0.2524, 0.4975], ["O", "8g", 0.1475, 0.6585, 0.5024], ["O", "8g", 0.1767, 0.7833, 0.0066]], "relaxed_in": "r²SCAN", "starting_structure": "a calculated one from the Materials Project", "slab": {"atoms": 175, "thickness_A": 17.6, "surface_cell": {"a": 3.83, "b": 35.18, "gamma": 90.0}}}, "ground_state": {"method": "r²SCAN", "program": "dft", "energy_above_hull_meV_per_atom": 0, "magnetic_order": "none"}, "notes_on_the_results": {"notes": ["The face has states of its own at the Fermi level. Moments or a larger reconstruction could open a gap and lower the energy.", "HSE06 was run on a mesh that is coarse for a slab with no gap, so its band edges are less sure.", "The surface stress isn't converged with thickness: a thinner slab gives 1.3 N/m."]}, "run_times": {"this_property": ["The learned potential PET-OMat, first guess at the structure, which DFT may not use (35 atoms): 17 s on 4 vCPUs (AMD EPYC).", "The learned potential PET-OMat, screening and relaxations of candidate slabs, 7 runs: from 13 s (at most 128 atoms) to 9.1 min (at most 200 atoms, 6 faces) on 16 vCPUs (AMD EPYC), summing to 37 min.", "r²SCAN single point, 24 runs: from 20 s (70 atoms, 4 k-points, cell with vacuum) to 12 min (175 atoms, 30 k-points, cell with vacuum) on 16 vCPUs, summing to 80 min.", "r²SCAN single point, 4 runs (35 atoms): from 40 s (28 k-points) to 58 s (48 k-points) on 4 vCPUs (AMD EPYC), summing to 3.3 min.", "r²SCAN single point, 2 runs (210 atoms, 25 k-points, cell with vacuum): 12 to 13 min each on 32 vCPUs (AMD EPYC).", "r²SCAN relaxation in a fixed cell, 9 runs (cell with vacuum): from 73 s (70 atoms, 10 k-points, 7 steps) to 24 min (175 atoms, 20 k-points, 11 steps) on 16 vCPUs (AMD EPYC), summing to 53 min.", "r²SCAN single point with band energies, 3 runs (cell with vacuum): from 2.5 min (105 atoms, 12 k-points, bands at 21 k-points) to 14 min (210 atoms, 9 k-points, bands at 14 k-points) on 16 vCPUs (AMD EPYC), summing to 20 min.", "r²SCAN single point with band energies (35 atoms, 24 k-points, bands at 1 k-point): 22 s on 4 vCPUs (AMD EPYC).", "HSE06 single point with band energies (35 atoms, 24 k-points, bands at 3 k-points): 97 s on 16 vCPUs (AMD EPYC).", "HSE06 single point, 2 runs (70 atoms, 4 k-points, cell with vacuum): 22 min each on 16 vCPUs (AMD EPYC).", "HSE06 single point, 2 runs (cell with vacuum): 2.9 h (105 atoms, 6 k-points) and 4.7 h (140 atoms, 4 k-points) on 32 vCPUs (Intel Xeon).", "Together these used 318 vCPU-hours.", "These runs were for 8 cuts of its faces together."]}}